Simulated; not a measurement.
{"formula": "Al2O3", "space_group": "R-3c", "property": "a dopant's or impurity's charge states, levels and formation energy", "of": {"defect": "Pd on Al's site"}, "series": ["Guests on Al's site in Al2O3 (R-3c)", "Pd on Al's site in different crystals"], "results": {"r²SCAN": {"method": {"name": "r²SCAN supercell at one k-point, searched from several starting structures in PBEsol, corrected for its size, and set against HSE06's band edges, with the energies of the states that are stable or nearly so from a larger supercell of 190 atoms", "program": "VASP 6.6.1 for the supercells and the alignment of the band edges, and our DFT code for the host's permittivities, gap in HSE06 and competing phases, with our own scripts for the search, the relaxations and the size correction", "known_error": "As it's run here, against 33 measured levels of 4d and 5d metals on a site (21 in Si or Ge), this method was 0.18 eV off on average, or 14% of the gap (35% at worst), and mostly too high, where guessing mid-gap is 26% off. Any that it didn't find in the gap (5) count as at its edge. That passed our mark. The tests of the method as it's run here weren't blind: the calculation, and our rules for which values count, were refined after results on those cases had been seen, though nothing was fitted to them. Formation energies were checked only for 8 interstitial 3d metals in Si, and were 0.43 eV (16%) from measured ones on average, and mostly too low.", "formation_energies": "They are VASP's, all lowered by 0.12 eV, which is our DFT code's difference from it on single points at a charge of −1, each with its own elements. That is because VASP's PAW files here are lighter."}, "values": {"host_band_gap_in_HSE06_eV": 8.11, "transition_levels": [{"charges": "+1/0", "above_valence_band_eV": 3.21, "below_conduction_band_eV": 4.9}, {"charges": "0/-1", "above_valence_band_eV": 3.91, "below_conduction_band_eV": 4.2}, {"charges": "-1/-2", "above_valence_band_eV": 6.04, "below_conduction_band_eV": 2.07}, {"charges": "-2/-3", "above_valence_band_eV": 6.75, "below_conduction_band_eV": 1.36}], "formation_energy_with_fermi_level_at_valence_band_top_eV": {"+1": -1.22, "0": 1.99, "-1": 5.89, "-2": 11.93, "-3": 18.68}, "formation_energy_with_fermi_level_in_mid_gap_eV": 1.84, "growth_for_these_energies": {"favours_the_defect": "most", "chemical_potentials_from_elements_at_0_K_eV": {"Pd": -0.09, "Al": -6.62}, "in_equilibrium_with": ["O₂ gas at 1000 K and 1 bar", "solid PdAlO₂ from Alexandria"]}, "unpaired_electrons": {"+1": 0, "0": 1, "-1": 2, "-2": 1, "-3": 0}, "capture_of_a_carrier": {"charge_before": 0, "captures": "electron", "zero_phonon_line_eV": 4.2, "relaxation_energy_eV": 1.29, "mean_phonon_energy_meV": 88, "huang_rhys_factor": 14.6, "classical_barrier_to_nonradiative_capture_eV": 1.65, "emission_peak_if_radiative_eV": 2.92, "emission_width_at_300_K_eV": 0.82}}, "bader_charges": {"method": "Bader's partition of r²SCAN's density in our DFT code, on VASP's structures and spins, in units of e. They are usually much smaller than formal charges.", "by_the_cell's_charge": {"+1": {"guest": 1.5, "atom_that_it_replaces": 2.6, "nearest_neighbours": [{"element": "O", "count": 6, "mean_charge": -1.43, "in_the_perfect_crystal": -1.73}]}, "0": {"guest": 1.26, "atom_that_it_replaces": 2.6, "nearest_neighbours": [{"element": "O", "count": 6, "mean_charge": -1.52, "in_the_perfect_crystal": -1.73}]}, "−1": {"guest": 1.0, "atom_that_it_replaces": 2.6, "nearest_neighbours": [{"element": "O", "count": 6, "mean_charge": -1.61, "in_the_perfect_crystal": -1.73}]}, "−2": {"guest": 0.53, "atom_that_it_replaces": 2.6, "nearest_neighbours": [{"element": "O", "count": 6, "mean_charge": -1.67, "in_the_perfect_crystal": -1.73}]}, "−3": {"guest": -0.06, "atom_that_it_replaces": 2.6, "nearest_neighbours": [{"element": "O", "count": 3, "mean_charge": -1.68, "in_the_perfect_crystal": -1.73}]}}}, "second_code": {"method": "Our DFT code repeated the stable states in r²SCAN as single points on VASP's structures and spins, with its own PAW files and its own energies of the elements. It then searched each for a lower electronic state, with the spin free and the atoms held. The structures, the band edges, any change in a larger supercell and any hydrogen-like estimate are taken from the first calculation, so those aren't checked.", "levels_above_valence_band": {"(+1/0)": {"VASP_eV": 3.21, "dft_eV": 3.21, "difference_as_percent_of_the_gap": 0.1}, "(0/−1)": {"VASP_eV": 3.91, "dft_eV": 3.87, "difference_as_percent_of_the_gap": -0.4}, "(−1/−2)": {"VASP_eV": 6.04, "dft_eV": 5.99, "difference_as_percent_of_the_gap": -0.5}, "(−2/−3)": {"VASP_eV": 6.75, "dft_eV": 6.71, "difference_as_percent_of_the_gap": -0.4}}, "formation_energy_from_the_elements_in_mid_gap": {"VASP_eV": 8.49, "dft_eV": 8.37, "difference_as_percent": -1.5}, "search_by_charge": {"+1": "It found no state more than 0.05 eV lower.", "0": "It found no state more than 0.05 eV lower.", "−1": "It found no state more than 0.05 eV lower.", "−2": "It found no state more than 0.05 eV lower.", "−3": "It found no state more than 0.05 eV lower."}}, "g0w0": {"method": "Our DFT code ran G₀W₀ from r²SCAN, without spin–orbit coupling, on the host's own cell, with a k-mesh of 3×3×3, and on the defect's closed shells, with the supercell's 80 sites and one k-point. A closed shell's quasiparticle gives the level with the atoms held, and our own code corrects that for the cell's size, taking its charge as a point. VASP's energy of the relaxation that follows is added where an electron leaves, and subtracted where one arrives. A level that takes several electrons at once is the mean of its steps. These levels weren't converged in the cell's size or checked against measurements, and a d or f level can depend strongly on the functional from which G₀W₀ starts.", "host's_gap_eV": 9.68, "levels": {"(+1/0)": {"r²SCAN's_level_as_percent_of_HSE06's_gap": 40, "no_value_in_G₀W₀": "A run gave no result."}, "(−2/−3)": {"r²SCAN's_level_as_percent_of_HSE06's_gap": 83, "G₀W₀'s_level_above_its_valence_band_eV": 7.62, "as_percent_of_its_gap": 79, "steps": [{"from_charge": -3, "to_charge": -2, "G₀W₀'s_level_with_the_atoms_held_eV": 6.25, "r²SCAN's_relaxation_energy_eV": 1.53, "change_in_a_larger_supercell_eV": -0.16}]}}}}, "HSE06": {"method": {"name": "HSE06 supercell at one k-point, with the atoms relaxed from where r²SCAN left them after a search in PBEsol, and corrected for its size, with r²SCAN's changes of energy in a larger supercell of 190 atoms", "program": "Our DFT code, after the semilocal runs in VASP 6.6.1, with our own scripts for the search, the relaxations and the size correction", "known_error": "As it's run here, against 33 measured levels of 4d and 5d metals on a site (21 in Si or Ge), this method was 0.12 eV off on average, or 10% of the gap (32% at worst), and mostly too high, where guessing mid-gap is 26% off. Any that it didn't find in the gap (6) count as at its edge. That passed our mark. The tests of the method as it's run here weren't blind: the calculation, and our rules for which values count, were refined after results on those cases had been seen, though nothing was fitted to them."}, "values": {"host_band_gap_eV": 8.12, "transition_levels": [{"charges": "+1/0", "above_valence_band_eV": 2.92, "below_conduction_band_eV": 5.2}, {"charges": "0/-1", "above_valence_band_eV": 3.6, "below_conduction_band_eV": 4.52}, {"charges": "-1/-2", "above_valence_band_eV": 5.73, "below_conduction_band_eV": 2.39}, {"charges": "-2/-3", "above_valence_band_eV": 6.66, "below_conduction_band_eV": 1.46}], "capture_of_a_carrier": {"charge_before": 0, "captures": "electron", "zero_phonon_line_eV": 4.52, "relaxation_energy_eV": 1.46, "mean_phonon_energy_meV": 90, "huang_rhys_factor": 16.3, "classical_barrier_to_nonradiative_capture_eV": 1.6, "emission_peak_if_radiative_eV": 3.06, "emission_width_at_300_K_eV": 0.88}}}, "DD-RSH-CAM": {"method": {"name": "DD-RSH-CAM supercell at one k-point, with the atoms relaxed from where r²SCAN left them after a search in PBEsol, and corrected for its size, with r²SCAN's changes of energy in a larger supercell of 190 atoms", "program": "Our DFT code, after the semilocal runs in VASP 6.6.1, with our own scripts for the search, the relaxations and the size correction", "known_error": "As it's run here, against 31 measured levels of 4d and 5d metals on a site (21 in Si or Ge), this method was 0.17 eV off on average, or 13% of the gap (32% at worst), and mostly too high, where guessing mid-gap is 25% off. Any that it didn't find in the gap (6) count as at its edge. That passed our mark. It gave no value for 2 more. The tests of the method as it's run here weren't blind: the calculation, and our rules for which values count, were refined after results on those cases had been seen, though nothing was fitted to them."}, "values": {"host_band_gap_eV": 9.99, "transition_levels": [{"charges": "+1/0", "above_valence_band_eV": 3.78, "below_conduction_band_eV": 6.21}, {"charges": "0/-1", "above_valence_band_eV": 4.33, "below_conduction_band_eV": 5.66}, {"charges": "-1/-2", "above_valence_band_eV": 7.03, "below_conduction_band_eV": 2.96}, {"charges": "-2/-3", "above_valence_band_eV": 8.33, "below_conduction_band_eV": 1.66}], "capture_of_a_carrier": {"charge_before": 0, "captures": "electron", "zero_phonon_line_eV": 5.66, "relaxation_energy_eV": 1.62, "mean_phonon_energy_meV": 92, "huang_rhys_factor": 17.7, "classical_barrier_to_nonradiative_capture_eV": 2.52, "emission_peak_if_radiative_eV": 4.04, "emission_width_at_300_K_eV": 0.94}}}}, "formation_energy_from_the_elements_in_mid_gap": {"about": "The guest comes from its element at 0 K, and any atom that it replaces returns to its own, so no compound limits their chemical potentials. The Fermi level is in the middle of HSE06's gap, and each method has its own lowest charge there. The elements have r²SCAN's structures and magnetic orders in each method, but for weak moments and moves worth under 0.05 eV, and any change that r²SCAN found in a larger supercell is added in each. Unless it's noted otherwise, the r²SCAN and rev-vdW-DF2 values are VASP's, shifted by our DFT code's difference from it on single points in r²SCAN. The HSE06 value comes from the same code and supercells as its levels, with no dispersion forces. The rev-vdW-DF2 value comes from single points in VASP on r²SCAN's structures and spins, at each charge within 0.5 eV of the lowest in r²SCAN. HSE06's and rev-vdW-DF2's formation energies haven't been checked against measurements. The charge in mid-gap is −1 in r²SCAN, −1 in HSE06, 0 in rev-vdW-DF2. HSE06's value rests on elemental Pd, and a hybrid is poorly suited to a metal with partly filled d bands.", "r²SCAN": {"program": "VASP, shifted towards our DFT code", "charge": -1, "energy_eV": 8.37}, "HSE06": {"program": "our DFT code", "charge": -1, "energy_eV": 7.9, "by_charge_with_fermi_level_at_valence_band_top_eV": {"+1": 5.43, "0": 8.35, "−1": 11.96, "−2": 17.68, "−3": 24.35}}, "rev-vdW-DF2": {"program": "VASP, shifted towards our DFT code", "charge": 0, "energy_eV": 8.48}, "agreement": {"on_the_sign": "they agree", "spread_eV": 0.58, "spread_as_percent_of_the_mean_size": 7}}, "explaining_quantities": {"about": "These are for the first supercell, and the charges that came out stable, except those whose energy is only an estimate. Each functional relaxes from the last one's structure, and stops once it's predicted to gain under 8 meV more (16 in r²SCAN, after its first step), so distances may be a few hundredths of an Å off its own minimum, or still the last one's. One k-point can split bonds that should be equal, by as much as 6% for a soft centre in a narrow gap, and so a splitting of that size doesn't show a real distortion. A guest's move off its site may be false too. Orbitals are Kohn–Sham ones at the supercell's one k-point, which misses the band edges, and count from that functional's own valence-band top with no correction for the cell's charge, so they aren't transition levels. The nearest atoms needn't all be bonded.", "host_band_edges_on_r²SCAN's_structure_with_the_mean_potentials_aligned": {"r²SCAN": {"valence_band_top_eV": 0.0, "conduction_band_bottom_eV": 7.15}, "HSE06": {"valence_band_top_eV": -0.88, "conduction_band_bottom_eV": 7.23}}, "host_static_permittivity_in_r²SCAN_principal_values": [9.4, 9.4, 11.4], "r²SCAN": {"moments_and_shares": "within VASP's atomic spheres", "nearest_atoms_of_the_replaced_atom_Å": {"O": [1.86, 1.86, 1.86, 1.97, 1.97, 1.97]}, "by_charge": {"+1": {"nearest_atoms_Å": {"O": [1.98, 1.98, 1.98, 1.99, 1.99, 1.99]}, "guest_off_its_site_Å": 0.08, "largest_move_of_a_host_atom_Å": 0.1, "the_cell's_moment_μB": 0, "highest_filled_orbital": {"eV": -0.11, "percent_on_the_guest": 17}, "lowest_empty_orbital": {"eV": 2.73, "percent_on_the_guest": 54}}, "0": {"nearest_atoms_Å": {"O": [1.98, 2.01, 2.02, 2.06, 2.09, 2.15]}, "guest_off_its_site_Å": 0.02, "largest_move_of_a_host_atom_Å": 0.23, "the_cell's_moment_μB": 1, "moment_on_the_guest_μB": 0.61, "highest_filled_orbital": {"eV": 2.4, "percent_on_the_guest": 54}, "lowest_empty_orbital": {"eV": 3.08, "percent_on_the_guest": 57}}, "-1": {"nearest_atoms_Å": {"O": [2.07, 2.07, 2.07, 2.18, 2.19, 2.19]}, "guest_off_its_site_Å": 0.07, "largest_move_of_a_host_atom_Å": 0.25, "the_cell's_moment_μB": 2, "moment_on_the_guest_μB": 1.33, "highest_filled_orbital": {"eV": 2.76, "percent_on_the_guest": 57}, "lowest_empty_orbital": {"eV": 4.72, "percent_on_the_guest": 72}}, "-2": {"nearest_atoms_Å": {"O": [2.07, 2.08, 2.14, 2.31, 2.39, 2.45]}, "guest_off_its_site_Å": 0.29, "largest_move_of_a_host_atom_Å": 0.41, "the_cell's_moment_μB": 1, "moment_on_the_guest_μB": 0.78, "highest_filled_orbital": {"eV": 4.7, "percent_on_the_guest": 80}, "lowest_empty_orbital": {"eV": 5.44, "percent_on_the_guest": 80}}, "-3": {"nearest_atoms_Å": {"O": [2.08, 2.08, 2.11, 2.71, 2.73, 2.74]}, "guest_off_its_site_Å": 0.95, "largest_move_of_a_host_atom_Å": 0.45, "the_cell's_moment_μB": 0, "highest_filled_orbital": {"eV": 4.89, "percent_on_the_guest": 84}, "lowest_empty_orbital": {"eV": 8.08, "percent_on_the_guest": 11}}}}, "HSE06": {"moments_and_shares": "Hirshfeld's and Voronoi's, in our DFT code", "nearest_atoms_of_the_replaced_atom_Å": {"O": [1.86, 1.86, 1.86, 1.97, 1.97, 1.97]}, "by_charge": {"+1": {"nearest_atoms_Å": {"O": [1.96, 1.96, 1.96, 1.96, 1.97, 1.97]}, "guest_off_its_site_Å": 0.09, "largest_move_of_a_host_atom_Å": 0.11, "the_cell's_moment_μB": 0, "highest_filled_orbital": {"eV": -0.16, "percent_on_the_guest": 3}, "lowest_empty_orbital": {"eV": 4.2, "percent_on_the_guest": 48}}, "0": {"nearest_atoms_Å": {"O": [1.97, 2.0, 2.0, 2.03, 2.09, 2.14]}, "guest_off_its_site_Å": 0.03, "largest_move_of_a_host_atom_Å": 0.22, "the_cell's_moment_μB": 1, "moment_on_the_guest_μB": 0.6, "highest_filled_orbital": {"eV": 2.22, "percent_on_the_guest": 42}, "lowest_empty_orbital": {"eV": 4.58, "percent_on_the_guest": 52}}, "-1": {"nearest_atoms_Å": {"O": [2.06, 2.06, 2.06, 2.17, 2.17, 2.17]}, "guest_off_its_site_Å": 0.05, "largest_move_of_a_host_atom_Å": 0.23, "the_cell's_moment_μB": 2, "moment_on_the_guest_μB": 1.35, "highest_filled_orbital": {"eV": 2.59, "percent_on_the_guest": 46}, "lowest_empty_orbital": {"eV": 6.22, "percent_on_the_guest": 65}}, "-2": {"nearest_atoms_Å": {"O": [2.06, 2.07, 2.13, 2.29, 2.37, 2.44]}, "guest_off_its_site_Å": 0.28, "largest_move_of_a_host_atom_Å": 0.4, "the_cell's_moment_μB": 1, "moment_on_the_guest_μB": 0.77, "highest_filled_orbital": {"eV": 4.41, "percent_on_the_guest": 68}, "lowest_empty_orbital": {"eV": 7.12, "percent_on_the_guest": 73}}, "-3": {"nearest_atoms_Å": {"O": [2.07, 2.07, 2.09, 2.72, 2.74, 2.74]}, "guest_off_its_site_Å": 0.93, "largest_move_of_a_host_atom_Å": 0.43, "the_cell's_moment_μB": 0, "highest_filled_orbital": {"eV": 4.85, "percent_on_the_guest": 72}, "lowest_empty_orbital": {"eV": 9.11, "percent_on_the_guest": 5}}}}, "DD-RSH-CAM": {"moments_and_shares": "Hirshfeld's and Voronoi's, in our DFT code", "nearest_atoms_of_the_replaced_atom_Å": {"O": [1.86, 1.86, 1.86, 1.97, 1.97, 1.97]}, "by_charge": {"+1": {"nearest_atoms_Å": {"O": [1.95, 1.95, 1.95, 1.95, 1.96, 1.96]}, "guest_off_its_site_Å": 0.09, "largest_move_of_a_host_atom_Å": 0.11, "the_cell's_moment_μB": 0, "highest_filled_orbital": {"eV": -0.18, "percent_on_the_guest": 1}, "lowest_empty_orbital": {"eV": 6.45, "percent_on_the_guest": 50}}, "0": {"nearest_atoms_Å": {"O": [1.96, 1.98, 1.99, 2.02, 2.09, 2.13]}, "guest_off_its_site_Å": 0.03, "largest_move_of_a_host_atom_Å": 0.22, "the_cell's_moment_μB": 1, "moment_on_the_guest_μB": 0.66, "highest_filled_orbital": {"eV": 1.88, "percent_on_the_guest": 36}, "lowest_empty_orbital": {"eV": 6.72, "percent_on_the_guest": 55}}, "-1": {"nearest_atoms_Å": {"O": [2.07, 2.07, 2.07, 2.16, 2.16, 2.16]}, "guest_off_its_site_Å": 0.06, "largest_move_of_a_host_atom_Å": 0.24, "the_cell's_moment_μB": 2, "moment_on_the_guest_μB": 1.45, "highest_filled_orbital": {"eV": 2.09, "percent_on_the_guest": 38}, "lowest_empty_orbital": {"eV": 8.91, "percent_on_the_guest": 69}}, "-2": {"nearest_atoms_Å": {"O": [2.06, 2.07, 2.13, 2.3, 2.37, 2.43]}, "guest_off_its_site_Å": 0.28, "largest_move_of_a_host_atom_Å": 0.4, "the_cell's_moment_μB": 1, "moment_on_the_guest_μB": 0.81, "highest_filled_orbital": {"eV": 4.36, "percent_on_the_guest": 67}, "lowest_empty_orbital": {"eV": 10.07, "percent_on_the_guest": 74}}, "-3": {"nearest_atoms_Å": {"O": [2.09, 2.09, 2.1, 2.77, 2.78, 2.78]}, "guest_off_its_site_Å": 0.85, "largest_move_of_a_host_atom_Å": 0.44, "the_cell's_moment_μB": 0, "highest_filled_orbital": {"eV": 5.12, "percent_on_the_guest": 74}, "lowest_empty_orbital": {"eV": 11.1, "percent_on_the_guest": 4}}}}}, "structure": {"host": {"relaxed_in": "r²SCAN", "relaxed_by": "our DFT code", "cell": {"a": 4.759, "c": 12.996}, "sites": [["Al", "12c", 0, 0, 0.1481], ["O", "18e", 0.3064, 0, 0.25]], "starting_structure": "a measured one from the Crystallography Open Database"}, "defect_in_r²SCAN": {"supercell_vectors_Å": [[-4.759, -8.244, 0.0], [-9.519, 0.0, 0.0], [-4.759, -2.748, -8.664]], "the_16_nearest_atoms_from_the_guest_by_charge_Å": {"+1": [["O", 0.78, -1.56, -0.93], ["O", 0.97, 1.46, -0.93], ["O", -1.75, 0.11, -0.94], ["O", -0.78, 1.29, 1.3], ["O", 1.51, 0.04, 1.3], ["O", -0.72, -1.32, 1.3], ["Al", 0.0, 0.0, 2.67], ["Al", -2.44, 1.39, 0.39], ["Al", 2.43, 1.41, 0.39], ["Al", 0.01, -2.81, 0.39], ["O", 3.1, 0.12, -0.92], ["O", -1.45, -2.74, -0.91], ["O", -1.65, 2.62, -0.92], ["Al", -0.02, 2.78, -1.78], ["Al", 2.41, -1.38, -1.78], ["Al", -2.4, -1.41, -1.78]], "0": [["O", 0.79, -1.58, -0.89], ["O", 1.01, 1.5, -0.89], ["O", -0.78, 1.3, 1.34], ["O", -0.72, -1.34, 1.39], ["O", -1.88, 0.14, -0.91], ["O", 1.58, 0.06, 1.46], ["Al", 0.03, -0.01, 2.67], ["Al", 2.4, 1.39, 0.48], ["Al", 0.01, -2.78, 0.47], ["Al", -2.43, 1.38, 0.43], ["O", -1.46, -2.73, -0.85], ["O", 3.1, 0.12, -0.85], ["O", -1.66, 2.64, -0.86], ["Al", -0.01, 2.78, -1.71], ["Al", 2.41, -1.37, -1.72], ["Al", -2.42, -1.38, -1.71]], "-1": [["O", 1.06, 1.57, -0.83], ["O", -1.89, 0.13, -0.83], ["O", 0.83, -1.7, -0.83], ["O", 1.57, 0.05, 1.52], ["O", -0.83, 1.33, 1.52], ["O", -0.74, -1.38, 1.52], ["Al", 0.0, 0.0, 2.68], ["Al", 2.38, 1.38, 0.55], ["Al", 0.01, -2.75, 0.55], ["Al", -2.39, 1.37, 0.55], ["O", -1.46, -2.74, -0.77], ["O", 3.1, 0.11, -0.77], ["O", -1.64, 2.63, -0.77], ["Al", -2.4, -1.39, -1.63], ["Al", 2.4, -1.39, -1.63], ["Al", 0.0, 2.78, -1.63]], "-2": [["O", 0.87, -1.77, -0.63], ["O", 1.14, 1.63, -0.61], ["O", -2.05, 0.09, -0.6], ["O", -0.8, 1.31, 1.72], ["O", -0.73, -1.42, 1.77], ["O", 1.63, 0.03, 1.83], ["Al", 2.34, 1.31, 0.78], ["Al", 0.03, -0.04, 2.8], ["Al", -2.36, 1.32, 0.77], ["Al", 0.02, -2.73, 0.77], ["Al", 0.01, 2.74, -1.4], ["Al", -2.41, -1.42, -1.4], ["O", -1.64, 2.6, -0.55], ["Al", 2.42, -1.41, -1.4], ["O", -0.72, 1.45, -2.69], ["O", 3.12, 0.08, -0.55]], "-3": [["O", 0.88, -1.88, 0.11], ["O", 1.1, 1.76, 0.11], ["O", -2.1, 0.14, 0.1], ["O", 1.7, -0.08, -2.12], ["O", -1.0, -1.44, -2.1], ["O", -0.83, 1.55, -2.1], ["Al", -0.04, 0.01, -2.78], ["Al", 2.34, -1.36, -0.72], ["O", 1.52, 0.02, 2.39], ["O", -0.83, 1.35, 2.39], ["O", -0.81, -1.35, 2.39], ["Al", -0.06, 2.78, -0.73], ["Al", -2.43, -1.38, -0.72], ["Al", 2.26, 1.34, 1.45], ["Al", 2.35, 1.44, -1.19], ["Al", -0.05, -2.66, 1.45]]}}}, "notes": {"on all the methods": ["Charges from +1 to −3 were calculated, in a supercell of 80 atoms whose images lie 9.5 Å apart. There, at one mean-value k-point, away from Γ, VASP relaxed 67 defect structures with PBEsol, and then, with r²SCAN, the best at each charge that the defect held. A relaxation stops, often at its first step in the second functional, once it is predicted to gain under 4 meV more in the first or 8 meV in the second (16 after its first step), and that gain is counted. One that runs out of steps may have up to 50 meV left. The size correction (after Kumagai and Oba) uses a static permittivity of 9.4 to 11.4 by axis. Of the structures in PBEsol, 36 began from random distortions, at charges of +1, 0, −1, −2 and −3, and one of these came to no usable end. Where PBEsol left other forms near the best there, the lowest few were relaxed in r²SCAN too. Last, five in PBEsol began from the best structure of a nearby charge. That stage found no clearly lower state that is counted.", "Only the nearest neighbours are listed, so longer bonds may be left out.", "Every value leaves out spin–orbit coupling, which in r²SCAN hardly changes the host's gap.", "The host was relaxed with its symmetry kept. On a coarser k-mesh that both codes took, VASP's gap with the supercell's PAW files differs from our DFT code's in HSE06 by −0.025 eV (−0.3%), and in DD-RSH-CAM by −0.117 eV (−1.2%). The conduction-band bottom is set by our DFT code's gap, so depths below it from VASP's cells would change by as much against VASP's own.", "DD-RSH-CAM's share of exact exchange comes from the electronic permittivity in r²SCAN, and wasn't made self-consistent. Fitted to the screening in the random-phase approximation on r²SCAN's bands, its inverse range is 1.56 Å⁻¹.", "The search can still miss a lower structure. In 91 settled defects of a random sample, twelve further random starting structures at each charge that they held lowered the least energy at some Fermi level by over 0.1 eV in 11, in r²SCAN's first supercell. The median of those falls was 0.4 eV (17% of the gap), and the largest 1.9 eV. Counting unstable charges too, 27 of 424 states fell by over 0.1 eV. This record's values include no such further random structures.", "To scale any error here, 0.1 eV is 1.2% of this crystal's gap in HSE06. The tests and other runs of ours that the methods' notes cite mostly used earlier builds of the programs."], "on r²SCAN": ["Aligned by the mean electrostatic potential, HSE06's valence-band top lies 0.88 eV below r²SCAN's, and its conduction-band bottom 0.07 eV above r²SCAN's, whose gap is 7.15 eV with the supercell's settings. Unless it is said below, a deep level stays put while those edges move, so its depth changes by that edge's shift.", "With r²SCAN, VASP also relaxed the states that are stable or nearly so in a larger supercell, of 190 atoms whose images lie 12.7 Å apart, and corrected them likewise. That changed their energies by 0.00 eV at +1, −0.03 eV at 0, −0.10 eV at −1, −0.26 eV at −2 and −0.42 eV at −3. The results include those changes, while the structures and the relaxation that follows a capture are the first cell's. Any other charge takes the change of the nearest one that was repeated. Counting from the valence-band top, the first cell alone gave (+1/0) at 3.24 eV; (0/−1) at 3.98 eV; (−1/−2) at 6.20 eV; (−2/−3) at 6.91 eV. A still larger cell might move (−1/−2), (−2/−3) and the formation energy by up to as much again, either way.", "At a charge of −1, with two unpaired electrons and 68% of the atoms' spin on one Pd, it has 6 O at 2.07 to 2.19 Å, where Al had 6 O at 1.86 to 1.97 Å. At a charge of −2, with one unpaired electron and 78% of the atoms' spin on one Pd, it has 6 O at 2.07 to 2.45 Å, where Al had 6 O at 1.86 to 1.97 Å, and lies 0.3 Å off the site. At a charge of 0, with one unpaired electron and 62% of the atoms' spin on one Pd, it has 6 O at 1.98 to 2.15 Å, where Al had 6 O at 1.86 to 1.97 Å. At a charge of +1, it has 6 O at 1.99 Å, where Al had 6 O at 1.86 to 1.97 Å. At a charge of −3, it has 3 O at 2.08 to 2.11 Å, where Al had 6 O at 1.86 to 1.97 Å (of which 3 O are now 2.84 to 2.87 Å away), and lies 1.0 Å off the site.", "At a charge of 0 the defect can capture an electron from the conduction-band bottom, which frees 4.20 eV. The atoms then move, by 1.4 amu^½ Å in mass-weighted distance, and give 1.29 eV to phonons, so the emission peaks at 2.92 eV. Of that relaxation, 0.47 eV is the correction for the cell's size, mostly for the ions' polarisation beyond it. The motion and its forces are only those within the cell. By the forces that set off that motion, the phonons' mean energy is 88 meV, and so the Huang–Rhys factor is 15. That makes the band 0.79 eV wide at half its height in the cold, and 0.82 eV at 300 K. The two states' parabolas cross 1.7 eV up, which is the classical barrier to capture without light. Any error in HSE06's gap passes into these energies. Stiff modes rule the phonons' mean energy, so the Huang–Rhys factor is a lower bound. This isn't the light of a transition within Pd's own d or f shells, which wasn't calculated. In our tests of an earlier version of this method in GaN, emission peaks were 0.15 to 0.9 eV too low, or 4 to 26% of its gap.", "At a charge of +1 at least one starting structure didn't settle, or moved atoms too far out for this cell, and is left out. Where Pd has a partly filled d or f shell, its levels are less sure, since r²SCAN misplaces such a shell.", "O₂ is taken as no richer than at 1000 K and 1 bar, and all else is at 0 K. With the Fermi level less than 1.22 eV above the valence-band top, or less than 2.22 eV below the conduction-band bottom, its energy is below zero, so it would form until it had pushed the Fermi level back.", "The size correction reaches 1.9 eV in the first supercell, so the energy at a charge of −3 is less sure. HSE06 often makes so wide a gap too narrow, by a few tenths of an eV or, in the widest, by over 2 eV, so levels may lie further from one edge or both than is given, and one just inside the true gap may be missed. The edges' error also passes into the formation energies of charged states, and of those with a shallow or localised carrier.", "The chemical potentials rest on energies at 0 K in r²SCAN, by our DFT code, of the elements, the host and any competing phases, each relaxed within its symmetry and searched for lower magnetic states in small cells. Those phases were picked from lists of known and predicted crystals by earlier calculations and learned potentials' estimates, so one may have been missed. Unmeasured cells that seem to be only the host with a little of the guest weren't counted.", "The potentials depend on a compound of which our lists have no measured structure. If it isn't really so stable, the defect would usually cost less."], "on HSE06": ["Our DFT code then relaxed the perfect cell and five of the defect's structures in HSE06, on the same lattice. The perfect cell's atoms hardly moved. The valence-band top and the gap of 8.12 eV are HSE06's by our DFT code for the crystal's own cell, whose atoms were relaxed likewise, but on a k-mesh and with its symmetry kept. That widened the gap by 0.01 eV.", "At each structure's end our DFT code searched for a lower electronic state, with the net spin free. The atoms were held in that search, so it can miss a state that is lower only once they have moved. For the states that count it found none more than 0.03 eV lower.", "With r²SCAN, VASP also relaxed the states that are stable or nearly so in a larger supercell, of 190 atoms whose images lie 12.7 Å apart, and corrected them likewise. That changed their energies by 0.00 eV at +1, −0.03 eV at 0, −0.10 eV at −1, −0.26 eV at −2 and −0.42 eV at −3. HSE06 wasn't run in that cell, and its energies at those charges are given the same changes. A still larger cell might move a level by up to as much again, either way. Any other charge takes the change of the nearest one that was repeated.", "As the Fermi level rises through the gap, the defect's charge goes from +1 to 0, then −1, then −2, then −3. (+1/0) lies 2.92 eV above the valence-band top and 5.20 eV below the conduction-band bottom. (0/−1) lies 3.60 eV above the valence-band top and 4.52 eV below the conduction-band bottom. (−1/−2) lies 5.73 eV above the valence-band top and 2.39 eV below the conduction-band bottom. (−2/−3) lies 6.66 eV above the valence-band top and 1.46 eV below the conduction-band bottom.", "Counting from the valence-band top, the study from r²SCAN's energies, in HSE06's gap of 8.11 eV on r²SCAN's structure, has (+1/0) at 3.21 eV; (0/−1) at 3.91 eV; (−1/−2) at 6.04 eV; (−2/−3) at 6.75 eV.", "At a charge of −1, with two unpaired electrons and 67% of the atoms' spin on one Pd, it has 6 O at 2.06 to 2.17 Å, where Al had 6 O at 1.86 to 1.97 Å. At a charge of 0, with one unpaired electron and 60% of the atoms' spin on one Pd, it has 6 O at 1.97 to 2.14 Å, where Al had 6 O at 1.86 to 1.97 Å. At a charge of −2, with one unpaired electron and 77% of the atoms' spin on one Pd, it has 6 O at 2.06 to 2.44 Å, where Al had 6 O at 1.86 to 1.97 Å, and lies 0.3 Å off the site. At a charge of +1, it has 6 O at 1.96 Å, where Al had 6 O at 1.86 to 1.97 Å. At a charge of −3, it has 3 O at 2.08 Å, where Al had 6 O at 1.86 to 1.97 Å (of which 3 O are now 2.85 Å away), and lies 0.9 Å off the site.", "The defect's own relaxation in HSE06 gained 0.04 eV at +1, 0.03 eV at 0, 0.01 eV at −1, 0.01 eV at −2 and 0.02 eV at −3.", "At a charge of 0 the defect can capture an electron from the conduction-band bottom, which frees 4.52 eV. The atoms then move, by 1.5 amu^½ Å in mass-weighted distance, and give 1.46 eV to phonons, so the emission peaks at 3.06 eV. Of that relaxation, 0.48 eV is the correction for the cell's size, mostly for the ions' polarisation beyond it. The motion and its forces are only those within the cell. By the forces that set off that motion, the phonons' mean energy is 90 meV, and so the Huang–Rhys factor is 16. That makes the band 0.85 eV wide at half its height in the cold, and 0.88 eV at 300 K. The two states' parabolas cross 1.6 eV up, which is the classical barrier to capture without light. Any error in HSE06's gap passes into these energies. Stiff modes rule the phonons' mean energy, so the Huang–Rhys factor is a lower bound. This isn't the light of a transition within Pd's own d or f shells, which wasn't calculated. This hybrid's light, as it's calculated here, wasn't checked against measurement.", "At a charge of +1 at least one starting structure didn't settle, or moved atoms too far out for this cell, and is left out. Where Pd has a partly filled d or f shell, its levels are less sure, since its starting structures and spins come from semilocal functionals, and a hybrid too can misplace such a shell.", "HSE06 often makes so wide a gap too narrow, by a few tenths of an eV or, in the widest, by over 2 eV, so levels may lie further from one edge or both than is given, and one just inside the true gap may be missed."], "on DD-RSH-CAM": ["Our DFT code then relaxed the perfect cell and five of the defect's structures in DD-RSH-CAM, on the same lattice. The perfect cell's atoms hardly moved. The valence-band top and the gap of 9.99 eV are DD-RSH-CAM's by our DFT code for the crystal's own cell, whose atoms were relaxed likewise, but on a k-mesh and with its symmetry kept. That widened the gap by 0.01 eV. DD-RSH-CAM's share of exact exchange falls from 100% at short range to 32% at long range, which is the inverse of the crystal's electronic permittivity, and is half way between at 0.3 Å.", "At each structure's end our DFT code searched for a lower electronic state, with the net spin free. The atoms were held in that search, so it can miss a state that is lower only once they have moved. For the states that count it found none more than 0.03 eV lower.", "With r²SCAN, VASP also relaxed the states that are stable or nearly so in a larger supercell, of 190 atoms whose images lie 12.7 Å apart, and corrected them likewise. That changed their energies by 0.00 eV at +1, −0.03 eV at 0, −0.10 eV at −1, −0.26 eV at −2 and −0.42 eV at −3. DD-RSH-CAM wasn't run in that cell, and its energies at those charges are given the same changes. A still larger cell might move a level by up to as much again, either way. Any other charge takes the change of the nearest one that was repeated.", "As the Fermi level rises through the gap, the defect's charge goes from +1 to 0, then −1, then −2, then −3. (+1/0) lies 3.78 eV above the valence-band top and 6.21 eV below the conduction-band bottom. (0/−1) lies 4.33 eV above the valence-band top and 5.66 eV below the conduction-band bottom. (−1/−2) lies 7.03 eV above the valence-band top and 2.96 eV below the conduction-band bottom. (−2/−3) lies 8.33 eV above the valence-band top and 1.66 eV below the conduction-band bottom.", "Counting from the valence-band top, the study from r²SCAN's energies, in HSE06's gap of 8.1 eV, has (+1/0) at 3.21 eV; (0/−1) at 3.91 eV; (−1/−2) at 6.04 eV; (−2/−3) at 6.75 eV. That puts (+1/0) 4.90 eV, (0/−1) 4.20 eV, (−1/−2) 2.07 eV and (−2/−3) 1.36 eV below HSE06's conduction-band bottom.", "At a charge of −1, with two unpaired electrons and 72% of the atoms' spin on one Pd, it has 6 O at 2.07 to 2.16 Å, where Al had 6 O at 1.86 to 1.97 Å. At a charge of 0, with one unpaired electron and 65% of the atoms' spin on one Pd, it has 6 O at 1.96 to 2.13 Å, where Al had 6 O at 1.86 to 1.97 Å. At a charge of −2, with one unpaired electron and 80% of the atoms' spin on one Pd, it has 6 O at 2.06 to 2.43 Å, where Al had 6 O at 1.86 to 1.97 Å, and lies 0.3 Å off the site. At a charge of +1, it has 6 O at 1.95 Å, where Al had 6 O at 1.86 to 1.97 Å. At a charge of −3, it has 3 O at 2.09 Å, where Al had 6 O at 1.86 to 1.97 Å (of which 3 O are now 2.80 Å away), and lies 0.8 Å off the site.", "The defect's own relaxation in DD-RSH-CAM gained 0.10 eV at +1, 0.06 eV at 0, 0.02 eV at −1, 0.01 eV at −2 and 0.07 eV at −3.", "At a charge of 0 the defect can capture an electron from the conduction-band bottom, which frees 5.66 eV. The atoms then move, by 1.6 amu^½ Å in mass-weighted distance, and give 1.62 eV to phonons, so the emission peaks at 4.04 eV. Of that relaxation, 0.49 eV is the correction for the cell's size, mostly for the ions' polarisation beyond it. The motion and its forces are only those within the cell. By the forces that set off that motion, the phonons' mean energy is 92 meV, and so the Huang–Rhys factor is 18. That makes the band 0.91 eV wide at half its height in the cold, and 0.94 eV at 300 K. The two states' parabolas cross 2.5 eV up, which is the classical barrier to capture without light. Any error in DD-RSH-CAM's gap passes into these energies. Stiff modes rule the phonons' mean energy, so the Huang–Rhys factor is a lower bound. This isn't the light of a transition within Pd's own d or f shells, which wasn't calculated. This hybrid's light, as it's calculated here, wasn't checked against measurement.", "At a charge of +1 at least one starting structure didn't settle, or moved atoms too far out for this cell, and is left out. Where Pd has a partly filled d or f shell, its levels are less sure, since its starting structures and spins come from semilocal functionals, and a hybrid too can misplace such a shell.", "In our tests on oxides of Zn, Cd or main-group metals, DD-RSH-CAM's gap was usually wider than the measured one, in nine of them by 0.7 eV on average. So this gap may be too wide, and levels may lie nearer one edge or both than is given."]}, "run_times": ["HSE06 single point, with a search for lower states, in our DFT code (80 atoms): 145 s on 8 vCPUs (AMD EPYC).", "HSE06 relaxation, with a search for lower states, in our DFT code (80 atoms): 60 s on 8 vCPUs (AMD EPYC).", "HSE06 band edges of the host in our DFT code (10 atoms): 10 s on 16 vCPUs (AMD EPYC).", "HSE06 relaxation of the host's own cell in our DFT code (10 atoms): 27 s on 8 vCPUs (Intel Xeon).", "HSE06 band edges of the host in our DFT code (10 atoms): 23 s on 8 vCPUs (AMD EPYC).", "HSE06 relaxation, with a search for lower states, in our DFT code, 5 runs (80 atoms): 13 to 28 s each on one H200.", "DD-RSH-CAM single point, with a search for lower states, in our DFT code (80 atoms): 190 s on 8 vCPUs (AMD EPYC).", "DD-RSH-CAM relaxation, with a search for lower states, in our DFT code (80 atoms): 142 s on 8 vCPUs (AMD EPYC).", "DD-RSH-CAM band edges of the host in our DFT code (10 atoms): 16 s on 16 vCPUs (AMD EPYC).", "DD-RSH-CAM relaxation of the host's own cell in our DFT code (10 atoms): 128 s on 8 vCPUs (Intel Xeon).", "DD-RSH-CAM band edges of the host in our DFT code (10 atoms): 110 s on 8 vCPUs (Intel Xeon).", "DD-RSH-CAM relaxation, with a search for lower states, in our DFT code, 5 runs (80 atoms): 26 to 37 s each on one H200.", "HSE06 single point, with a search for lower states, in our DFT code (80 atoms): 13 s on one H200.", "DD-RSH-CAM single point, with a search for lower states, in our DFT code (80 atoms): 30 s on one H200.", "HSE06 single point of a reference in our DFT code, 2 runs (1 atoms): 11 to 21 s each on 8 vCPUs (AMD EPYC).", "r²SCAN single point, with a search for lower states, in our DFT code, 6 runs (80 atoms): 42 to 77 s each on 8 vCPUs (AMD EPYC, Intel Xeon).", "r²SCAN single point of a reference in our DFT code, 2 runs (1 atoms): 3 s each on 8 vCPUs (AMD EPYC).", "G₀W₀ of the host in our DFT code (10 atoms): 29 s on 16 vCPUs (Intel Xeon).", "G₀W₀ of a doped supercell in our DFT code, 2 runs (80 atoms): 43 to 46 s each on 16 vCPUs (AMD EPYC)."]}